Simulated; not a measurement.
{"formula": "CdC2O4·3H2O", "space_group": "P-1", "property": "Seebeck coefficient against doping and temperature", "of": {"carriers": "holes"}, "method": {"name": "Boltzmann equation at a constant relaxation time, on r²SCAN's bands with spin–orbit coupling and without rVV10", "program": "The DFT code and BoltzTraP2 26.3.1", "known_error": "In our only tests with gaps over 1 eV in r²SCAN, on three oxides and TiCoSb, whose gaps reach 2.2 eV, it fell short of all 14 measured coefficients, typically by a third."}, "notes": ["BoltzTraP2 interpolated the bands from 211 k-points that symmetry leaves distinct, and misses further points near the edges by about 2 meV.", "Each mass is that of one parabolic band with as many holes and the same conductivity or Seebeck coefficient.", "The values without an axis are for grains of all orientations side by side. In so low a symmetry the axes are the conductivity's principal ones, which are found anew at each doping and temperature.", "While one sign of carrier conducts, the coefficient depends on how the relaxation time changes with energy, and not on its length. The second set of values has scattering in proportion to the density of states, which in doped crystals missed measurements by more, nearly always falling short, and sometimes had the wrong sign.", "Doping only moves the Fermi level in the static crystal's bands, which is crude at 10²¹ per cm³. Phonon drag and polarons are left out, and whether the crystal can be so doped or so heated isn't calculated.", "The remaining notes are on the crystal's structure and ground state.", "The gap in r²SCAN+rVV10 is typically 20 to 30% too narrow, by our tests."], "caution": "Some of these results are doubtful; see the notes after them.", "values": {"net_doping_per_cm3": [1e+18, 1e+19, 1e+20, 1e+21], "seebeck_coefficient_microvolt_per_K": {"300 K": [763, 565, 366, 164], "600 K": [804, 605, 407, 206], "900 K": [836, 638, 439, 241]}, "seebeck_coefficient_with_scattering_by_density_of_states_microvolt_per_K": {"300 K": [754, 556, 359, 167], "600 K": [806, 608, 410, 210], "900 K": [851, 652, 454, 258]}, "seebeck_coefficient_by_axis_microvolt_per_K": {"best conducting": {"300 K": [760, 562, 363, 160], "600 K": [793, 594, 395, 193], "900 K": [818, 619, 421, 220]}, "second": {"300 K": [778, 580, 381, 179], "600 K": [830, 632, 433, 235], "900 K": [872, 674, 476, 279]}, "third": {"300 K": [751, 552, 354, 155], "600 K": [802, 604, 406, 207], "900 K": [833, 634, 436, 237]}}, "conductivity_over_relaxation_time_1e18_per_ohm_m_s": {"300 K": [0.0047, 0.047, 0.46, 4.2], "600 K": [0.0032, 0.032, 0.32, 3.0], "900 K": [0.0025, 0.025, 0.25, 2.4]}, "conductivity_over_relaxation_time_by_axis_1e18_per_ohm_m_s": {"best conducting": {"300 K": [0.0091, 0.091, 0.9, 8.2], "600 K": [0.006, 0.06, 0.59, 5.4], "900 K": [0.0043, 0.043, 0.43, 4.0]}, "second": {"300 K": [0.0031, 0.031, 0.31, 3.0], "600 K": [0.0025, 0.025, 0.25, 2.4], "900 K": [0.0023, 0.023, 0.23, 2.2]}, "third": {"300 K": [0.0018, 0.018, 0.18, 1.5], "600 K": [0.0012, 0.012, 0.12, 1.1], "900 K": [0.00092, 0.0092, 0.092, 0.86]}}, "fermi_level_below_the_valence_band_top_eV": {"300 K": [-0.18, -0.12, -0.06, 0.01], "600 K": [-0.4, -0.28, -0.16, -0.04], "900 K": [-0.64, -0.46, -0.28, -0.09]}, "conductivity_mass_in_electron_masses": {"300 K": [6.0, 6.0, 6.1, 6.6], "600 K": [8.7, 8.7, 8.8, 9.5], "900 K": [11, 11, 11, 12]}, "seebeck_mass_in_electron_masses": {"300 K": [8.1, 8.1, 8.0, 7.0], "600 K": [5.5, 5.5, 5.5, 5.1], "900 K": [4.7, 4.7, 4.7, 4.5]}, "highest_power_factor_over_relaxation_time_1e10_W_per_m_K2_s": {"300 K": 12, "600 K": 13, "900 K": 14}, "doping_at_that_power_factor_per_cm3": {"300 K": 7e+20, "600 K": 1e+21, "900 K": 1e+21}, "seebeck_coefficient_at_that_power_factor_microvolt_per_K": {"300 K": 192, "600 K": 206, "900 K": 241}, "gap_of_these_bands_eV": 4.05}, "structure": {"cell": {"a": 5.98, "b": 6.501, "c": 8.352, "alpha": 74.53, "beta": 73.57, "gamma": 80.72}, "sites": [["Cd", "2i", 0.0497, 0.2978, 0.2049], ["H", "2i", 0.0379, 0.8887, 0.1445], ["H", "2i", 0.2405, 1.0093, 0.5678], ["H", "2i", 0.2815, 0.9023, 0.1683], ["H", "2i", 0.3969, 0.8386, 0.6808], ["H", "2i", 0.388, 0.7619, 0.4148], ["H", "2i", 0.3986, 0.3041, 0.722], ["C", "2i", 0.0592, 0.3961, 0.5486], ["C", "2i", 0.4325, 0.584, 0.9414], ["O", "2i", 0.0875, 0.3937, 0.6928], ["O", "2i", 0.1183, 0.2423, 0.4771], ["O", "2i", 0.1581, -0.0133, 0.1135], ["O", "2i", 0.2215, 0.5566, 0.9622], ["O", "2i", 0.2868, 0.8551, 0.6087], ["O", "2i", 0.4318, 0.7231, 0.3034], ["O", "2i", 0.459, 0.2673, 0.1641]], "relaxed_in": "r²SCAN+rVV10", "starting_structure": "a measured one from the Crystallography Open Database"}, "ground_state": {"method": "r²SCAN+rVV10", "program": "dft", "energy_above_hull_meV_per_atom": 37, "magnetic_order": "none"}, "notes_on_the_results": {"notes": ["The holes are so heavy that they may hop rather than move in bands, which the calculation assumes.", "The bands have a gap of 4.05 eV, against a gap of 4.06 eV without spin–orbit coupling.", "Within 0.3 eV of their top, the valence bands have maxima at Γ (one valley), at a point near k = (0.31, 0.3, 0.4) (2 valleys, 0.10 eV lower) and at a point near k = (0.03, 0.1, 0.4) (2 valleys, 0.19 eV lower). Here k is in the reciprocal axes of the conventional cell. Valleys with a barrier of under 15 meV between them count as one.", "The highest power factor is sought among the dopings of 10¹⁷ to 10²¹ per cm³ that give the coefficient the carriers' own sign, and leave the Fermi level within 0.5 eV of the gap. At 600 and 900 K it is still rising at one of those limits."]}, "run_times": {"this_property": ["r²SCAN single point, 2 runs (32 atoms): 7 s (40 k-points) and 16 s (140 k-points) on 16 vCPUs (AMD EPYC).", "r²SCAN single point with band energies, 3 runs (32 atoms, 40 k-points): from 9 s (bands at 15 k-points) to 24 s (bands at 84 k-points) on 16 vCPUs (AMD EPYC), summing to 48 s.", "r²SCAN+SOC single point with band energies, 2 runs (32 atoms, 40 k-points): 33 s (bands at 71 k-points) and 82 s (bands at 180 k-points) on 16 vCPUs (AMD EPYC).", "BoltzTraP2, band interpolation and Boltzmann transport (32 atoms, 12 bands, 211 irreducible k-points): 4 s on 4 vCPUs (Intel Xeon).", "BoltzTraP2, band interpolation and search for valleys (32 atoms, 12 bands, 211 irreducible k-points): 2 s on 4 vCPUs (Intel Xeon).", "Together these used 50 vCPU-minutes."]}}